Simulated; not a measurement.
{"formula": "TaNi3S4", "space_group": "P-43m", "property": "band gap", "method": {"name": "HSE06, without phonons or spin–orbit coupling", "program": "dft", "known_error": "In our tests on 44 magnetic insulators of 3d metals, HSE06 missed the measured gap, mostly an edge of absorption, by 0.7 eV on average, and was usually too wide."}, "notes": ["The least direct gap is taken within one spin.", "HSE06 can open a false gap in a magnetic chalcogenide, pnictide or intermetallic compound of V, Cr, Fe, Co or Ni that is really a metal, or make a real gap far too wide: in one of our tests three times the measured one.", "HSE06 with spin–orbit coupling isn't set up here for magnets.", "Spin–orbit coupling, which is left out, may change this gap.", "The remaining notes are on the crystal's structure and ground state.", "Without a U, r²SCAN can turn an insulating sulfide or selenide with moments into a metal, as r²SCAN did GaV₄S₈ in our tests, though most such metals had no gap in HSE06 either.", "r²SCAN can give a metal moments that are too large, or that the real one lacks, and can choose the wrong order."], "caution": "Some of these results are doubtful; see the notes after them.", "values": {"band_gap_eV": 1.74, "gap_type": "indirect", "valence_top_at": "X", "conduction_bottom_at": "M", "least_direct_gap_eV": 1.78, "least_direct_gap_at": "X", "band_gap_with_spin_orbit_eV": null, "sizes_of_the_largest_moments_within_atomic_spheres_μB": {"Ni": 0.94}}, "structure": {"cell": {"a": 5.349}, "sites": [["Ni", "3c", 0, 0.5, 0.5], ["Ta", "1b", 0.5, 0.5, 0.5], ["S", "4e", 0.2513, 0.2513, 0.2513]], "relaxed_in": "r²SCAN", "starting_structure": "a calculated one from the Alexandria database"}, "ground_state": {"method": "r²SCAN", "program": "dft", "energy_above_hull_meV_per_atom": 104, "band_gap_eV": 0.0, "band_gap_with_spin_orbit_eV": 0.0, "magnetic_order": "ferromagnetic"}, "notes_on_the_results": {"notes": ["Both edges belong to the minority spin.", "HSE06's state is the lower of two that were found with the d or f orbitals filled differently, by 150 meV per atom.", "The structure was relaxed as a metal's, since r²SCAN leaves it no gap."]}, "run_times": {"this_property": ["HSE06 single point with band energies (8 atoms, 5×5×5 k-mesh, bands at 9 k-points, spin-polarised): 3.9 min on 16 vCPUs (AMD EPYC).", "PBEsol+U single point (8 atoms, 3×3×3 k-mesh, spin-polarised): 5 s on 4 vCPUs (AMD EPYC).", "PBEsol+U search for the lowest filling of the orbitals (8 atoms, 3×3×3 k-mesh, spin-polarised, light settings): 29 s on 4 vCPUs (Intel Xeon).", "PBEsol+U single point, 5 runs (8 atoms, 3×3×3 k-mesh, spin-polarised): 5 to 9 s each on 4 vCPUs, summing to 32 s.", "HSE06 single point with band energies, 2 runs (8 atoms, 5×5×5 k-mesh, spin-polarised): 56 s (bands at 13 k-points) and 66 s (bands at 9 k-points) on 16 vCPUs (AMD EPYC).", "Together these used 99 vCPU-minutes."]}}